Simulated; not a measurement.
{"subject": "A substitution in water: the P–O bond of O=[PH]([O-])[O:2][PH:1](=O)O, attacked in water by water, with 3 further water molecules", "context": "The etchant is met in rinses and every aqueous bath. Clusters and etchants are crossed systematically, so this needn't be a workable etch, and one step's rate isn't a film's etch rate.", "cluster_smiles": "O=[PH]([O-])[O:2][PH:1](=O)O", "etchant_smiles": "[OH2:3]", "numbered_atoms": "1 is the centre, 2 leaves it, and 3 or an atom like it attacks. Protons on N, O, S and halogens are free to move, so the names are of the starting forms.", "total_charge": -1, "method": {"search": "A learned potential (OrbMol-v2), with a correction for the solvent that we fitted to DFT, searched at random for the complexes, intermediates and saddles, with protons passing directly or by way of the other molecules. It kept only paths on which the named etchant breaks the named bond, though a water may bind the centre too, and which leave the cluster's other bonds whole. So an attack by another of the molecules, on another bond or on a capping group may be faster. Most of that search ran on a quicker network that we taught to copy the potential, which then refined the lowest. All structures are closed shells, so no path by way of radicals, or of the solid's own electrons and holes, was searched.", "structures_and_vibrations": "B3LYP-D4 in PySCF, in a C-PCM continuum of water with SMD's radii (but at least 2 Å for metals), then converged the lowest candidates, followed each saddle downhill to both its ends by relaxations in short steps, and gave the vibrations, by differences of its forces. Its basis is def2-SVP on H to F, and def2-TZVP on heavier atoms without the main groups' f functions, with diffuse functions on N, chalcogens and halogens. Every structure, vibration and energy here is from DFT or beyond. ", "energies": "Final energies are single points by PySCF, in the def2-TZVPD basis with density fitting, in SMD's continuum of water at 25 °C, with SMD18's radii for Br and I and at least 2 Å for each metal. Elements past Kr have def2's scalar-relativistic core potentials, and there is no other relativity, no spin–orbit coupling and no counterpoise correction. The second continuum is C-PCM, with 1.2 times the van der Waals radii (1.32 Å for H, and at least 2.4 Å for metals) and no surface tensions. The values in a vacuum are on the same structures. There most ions with two or more negative charges don't bind their last electrons, which only the basis holds in. CCSD(T) is a composite estimate of its basis limit in a vacuum, with ωB97M-V's solvation energy added: Hartree–Fock in quadruple zeta, MP2's correlation extrapolated from triple and quadruple zeta (both by PySCF), and Psi4's DLPNO-CCSD(T) less its local MP2 in triple zeta, with its normal cut-offs, but for a tight one on pairs and looser ones on triples. The bases are jun-cc-pV(n+d)Z for H, B to F and Al to Cl, cc-pwCVnZ for the d block, and aug-cc-pwCVnZ less its highest diffuse shell for the heavier p block, with core potentials from Cu on. The d block's outer cores and the heavier p block's d shells are correlated, and other cores are frozen. On 14 small reactions of ours, the local approximation was 0.014 eV (0.6% of their mean size) from canonical CCSD(T) on average, and at most 0.04 eV (3%), and bound every complex a little too weakly.", "charges_and_bond_orders": "Charges, Wiberg's bond orders (both in intrinsic atomic orbitals) and frontier levels are ωB97M-V's in SMD. Atoms are numbered by their lines in that point's own structure, and angles are in degrees.", "free_energies": "A free energy adds to each method's energy the zero-point and thermal terms of a rigid rotor and harmonic oscillator, with Grimme's free-rotor entropy for soft modes, at 1 mol/L. Each state is the lowest arrangement that was found for it, with no symmetry number or entropy of conformers, so values are for one bond. Changes of conformer and of hydrogen bonds, the moves of protons away from an intermediate's centre or within the reactants' and products' complexes, and a metal's uptake of water are all taken to be fast.", "barriers_and_rates": "The barrier is the largest rise in free energy along the path, from the separate reactants, their complex, or any intermediate that is reached before that rise's top. B3LYP-D4, with estimated thermal terms, judges which minima off the path are so reached. But where such a minimum seemed deep enough to raise the barrier, and its way in lay within about 30 kJ/mol of that top, ωB97M-V at 25 °C settles it for all methods. Every method's barrier is along the path that is lowest by ωB97M-V, which needn't be its own lowest. Rates are Eyring's, with no tunnelling or recrossing. The continuum is that of pure water at 25 °C at every temperature, which is a rough stand-in for a hot or concentrated bath, and its own entropy is counted in the energy. Bringing molecules together costs a gas's entropy here, so a barrier from the separate reactants probably grows too fast with temperature, by roughly 15 kJ/mol in 100 K, and these rates give no reliable activation energy."}, "known_errors": "These calculations missed their check against measurements, in every method. On 31 measured rates of molecules in water, ωB97M-V's barriers are 13 kJ/mol (17%) off on average, which is over a hundredfold in rate. It orders 49 of 53 clearly different pairs of molecules' rates rightly, but its differences are about as far off as the measured ones are large. Against 19 etch rates of Si, Ge and their compounds, each taken as one site's barrier, it's 27 kJ/mol (30%) off, and orders only 16 of 21 clear pairs rightly, so it doesn't predict selectivities. Its 22 activation energies are 30 kJ/mol (51%) too low on average. No molecule tested an oxidation, fluoride's attack on Si, or any bond of Si or Ge but Si–O, and nothing tested HfO₂, ZrO₂, a low-k film or any III–V compound but AlN. For 11 hydrolyses on phosphorus, ωB97M-V's barriers are 12 kJ/mol (12%) off on average. In our own tests, three new searches in place of the one, with an earlier and less thorough way of following them up, moved 102 barriers by 4 kJ/mol (6%) on average, 13 of them by over 10, and by at most 26. Converging and vibrating the structures again in a triple-zeta basis on every atom moved 21 smaller cases' barriers by 1.2 kJ/mol (1.4%) on average, and by at most 4. The forces leave out the grid's response. Adding it, on a finer grid, moved 34 structures' free energies by 0.3 kJ/mol on average (0.4% of a typical barrier), and by at most 3.", "separate_reactants": {"about": "The zero of every level is the cluster alone at 1 mol/L, and the etchant together with its waters at 13.8 mol/L, which is pure water's 55.3 shared among such clusters, each in the continuum.", "cluster": {"centre": "P5", "centre's_charge": 1.99, "centre's_neighbours": [{"atoms": "P5–O4", "group": "O(P), which leaves", "length_ang": 1.598, "bond_order": 0.74, "charge": -0.96, "hydrogen_bonds_accepted": 0}, {"atoms": "P5–O6", "group": "O", "length_ang": 1.476, "bond_order": 1.21, "charge": -1.07, "hydrogen_bonds_accepted": 0, "angle_from_the_leaving_atom": 113}, {"atoms": "P5–O7", "group": "OH", "length_ang": 1.575, "bond_order": 0.81, "charge": -0.89, "hydrogen_bonds_accepted": 0, "angle_from_the_leaving_atom": 105}, {"atoms": "P5–H9", "group": "H", "length_ang": 1.393, "bond_order": 0.82, "charge": -0.11, "angle_from_the_leaving_atom": 104}], "highest_filled_eV": -10.783, "lowest_empty_eV": 1.188}, "etchant_with_its_waters": {"molecules": "4 H₂O", "highest_filled_eV": -11.552}}, "mechanism": "direct: no adduct of the new group was found to lie on the path", "lowest_path_found": [{"point": "the reactants' complex", "molecules": "H₂P₂O₅²⁻ + H₃O⁺ + 3 H₂O", "free_energy_at_25_C_kJ_per_mol": {"ωB97M-V": -3.2, "PBE0-D3(BJ)": -14.2, "r²SCAN-D4": -18.2, "LC-ωPBE-D3(BJ)": -6.3, "CCSD(T)": 3.5, "ωB97M-V in C-PCM": 5.4}, "energy_without_thermal_terms_by_ωB97M-V_kJ_per_mol": -59.1, "centre": "P5", "centre's_charge": 1.95, "centre's_neighbours": [{"atoms": "P5–O4", "group": "O(P), which leaves", "length_ang": 1.631, "bond_order": 0.66, "charge": -0.97, "hydrogen_bonds_accepted": 0}, {"atoms": "P5–O6", "group": "O", "length_ang": 1.502, "bond_order": 1.08, "charge": -1.08, "hydrogen_bonds_accepted": 1, "angle_from_the_leaving_atom": 107}, {"atoms": "P5–O7", "group": "O", "length_ang": 1.503, "bond_order": 1.08, "charge": -1.07, "hydrogen_bonds_accepted": 1, "angle_from_the_leaving_atom": 110}, {"atoms": "P5–H13", "group": "H", "length_ang": 1.398, "bond_order": 0.81, "charge": -0.13, "angle_from_the_leaving_atom": 100}]}, {"point": "saddle 1", "what": "Between the two ends of its descents, P5–O8 forms, P5–O4 breaks and H16 moves from O8 to O10.", "unstable_mode_per_cm": "214i", "that_mode_mostly_changes": ["O4–P5", "P5–O8", "O10–H16"], "free_energy_at_25_C_kJ_per_mol": {"ωB97M-V": 90.1, "PBE0-D3(BJ)": 88.2, "r²SCAN-D4": 80.9, "LC-ωPBE-D3(BJ)": 94.9, "CCSD(T)": 100.1, "ωB97M-V in C-PCM": 98.3}, "energy_without_thermal_terms_by_ωB97M-V_kJ_per_mol": 39.8, "centre": "P5", "centre's_charge": 1.9, "centre's_neighbours": [{"atoms": "P5–O4", "group": "O(P), which leaves", "length_ang": 2.162, "bond_order": 0.24, "charge": -1.06, "hydrogen_bonds_accepted": 0}, {"atoms": "P5–O6", "group": "O", "length_ang": 1.503, "bond_order": 1.06, "charge": -1.01, "hydrogen_bonds_accepted": 2, "angle_from_the_leaving_atom": 92}, {"atoms": "P5–O7", "group": "O", "length_ang": 1.492, "bond_order": 1.13, "charge": -1.04, "hydrogen_bonds_accepted": 1, "angle_from_the_leaving_atom": 92}, {"atoms": "P5–O8", "group": "OH₂", "length_ang": 1.935, "bond_order": 0.37, "charge": -0.7, "hydrogen_bonds_accepted": 0, "angle_from_the_leaving_atom": 162}, {"atoms": "P5–H13", "group": "H", "length_ang": 1.383, "bond_order": 0.82, "charge": -0.08, "angle_from_the_leaving_atom": 77}], "other_changing_bonds": [{"atoms": "O8–H16", "length_ang": 1.046, "bond_order": 0.62}, {"atoms": "O10–H16", "length_ang": 1.495, "bond_order": 0.21}]}, {"point": "the products' complex", "molecules": "2 H₂PO₃⁻ + H₃O⁺ + 2 H₂O", "free_energy_at_25_C_kJ_per_mol": {"ωB97M-V": -25.5, "PBE0-D3(BJ)": -40.0, "r²SCAN-D4": -43.7, "LC-ωPBE-D3(BJ)": -31.2, "CCSD(T)": -17.2, "ωB97M-V in C-PCM": -21.2}, "energy_without_thermal_terms_by_ωB97M-V_kJ_per_mol": -79.0, "centre": "P5", "centre's_charge": 1.96, "centre's_neighbours": [{"atoms": "P5–O4", "group": "O(P), which leaves", "length_ang": 3.561, "bond_order": 0, "charge": -1.03, "hydrogen_bonds_accepted": 2}, {"atoms": "P5–O6", "group": "O", "length_ang": 1.519, "bond_order": 1.01, "charge": -1.05, "hydrogen_bonds_accepted": 1}, {"atoms": "P5–O7", "group": "O", "length_ang": 1.514, "bond_order": 1.03, "charge": -1.07, "hydrogen_bonds_accepted": 1}, {"atoms": "P5–O11", "group": "OH", "length_ang": 1.595, "bond_order": 0.78, "charge": -0.91, "hydrogen_bonds_accepted": 0}, {"atoms": "P5–H13", "group": "H", "length_ang": 1.398, "bond_order": 0.82, "charge": -0.13}]}], "barrier": {"at_25_C_kJ_per_mol": {"ωB97M-V": 93.3, "PBE0-D3(BJ)": 102.4, "r²SCAN-D4": 99.2, "LC-ωPBE-D3(BJ)": 101.2, "CCSD(T)": 100.1, "ωB97M-V in C-PCM": 98.3}, "range_over_the_methods_kJ_per_mol": 9.1, "that_range_as_percent_of_ωB97M-V's_barrier": 10, "by_ωB97M-V_it_runs": "from the reactants' complex to saddle 1", "its_parts_by_ωB97M-V_kJ_per_mol": {"energy_in_a_vacuum": 143.6, "the_continuum": -44.7, "zero_point_energy": -2.2, "thermal_enthalpy": 1.4, "minus_T_times_entropy": -4.7}, "the_same_rise_by_the_structures'_B3LYP-D4_kJ_per_mol": 104.2}, "rates": [{"celsius": 25, "barrier_by_ωB97M-V_kJ_per_mol": 93.3, "log10_of_the_rate_per_second_in_pure_water": {"ωB97M-V": -3.6, "PBE0-D3(BJ)": -5.1, "r²SCAN-D4": -4.6, "LC-ωPBE-D3(BJ)": -4.9, "CCSD(T)": -4.7, "ωB97M-V in C-PCM": -4.4}}, {"celsius": 80, "barrier_by_ωB97M-V_kJ_per_mol": 98.7, "log10_of_the_rate_per_second_in_pure_water": {"ωB97M-V": -1.7, "PBE0-D3(BJ)": -2.2, "r²SCAN-D4": -1.7, "LC-ωPBE-D3(BJ)": -2.4, "CCSD(T)": -3.2, "ωB97M-V in C-PCM": -2.9}}, {"celsius": 160, "barrier_by_ωB97M-V_kJ_per_mol": 111.3, "log10_of_the_rate_per_second_in_pure_water": {"ωB97M-V": -0.5, "PBE0-D3(BJ)": -0.2, "r²SCAN-D4": 0.6, "LC-ωPBE-D3(BJ)": -1.0, "CCSD(T)": -1.7, "ωB97M-V in C-PCM": -1.5}}], "net_reaction": {"about": "That bond's reaction with the neutral reagent, between separate molecules in the continuum with no explicit water, each at 1 mol/L but for water, which is pure. Against eight measured equilibria, ωB97M-V's net reactions are 28 kJ/mol (109%) too favourable for the four in which HF replaces a borate's OH, and 6 (47%) off on average for the rest.", "smiles": "O + O=[PH]([O-])O[PH](=O)O >> O=[PH](O)O + O=[PH]([O-])O", "free_energy_at_25_C_kJ_per_mol": {"ωB97M-V": -2.8, "PBE0-D3(BJ)": 1.0, "r²SCAN-D4": -0.1, "LC-ωPBE-D3(BJ)": 0.1, "CCSD(T)": -0.1, "ωB97M-V in C-PCM": 7.0}, "energy_without_thermal_terms_by_ωB97M-V_kJ_per_mol": 14.9}, "other_saddles_or_held_points": {"about": "These are the structures' own B3LYP-D4 energies, with no thermal terms, above the reactants' complex. None is on the paths above.", "list": [{"between": ["the products' complex", "an adduct"], "is_a_saddle": true, "energy_kJ_per_mol": 84.5, "changing_bonds_ang": ["O–H 1.50", "O–P 2.03", "O–H 1.03", "O–H 1.04", "O–H 1.51"]}, {"between": ["an adduct", "an adduct"], "is_a_saddle": true, "energy_kJ_per_mol": 113.9, "changing_bonds_ang": ["O–H 1.32", "O–H 1.11"]}, {"between": ["the reactants' complex", "an adduct"], "is_a_saddle": true, "energy_kJ_per_mol": 141.7, "changing_bonds_ang": ["P–O 1.86", "O–H 1.12", "O–H 1.07", "O–H 1.33", "O–H 1.43"]}, {"between": ["the reactants' complex", "an adduct"], "is_a_saddle": true, "energy_kJ_per_mol": 157.7, "changing_bonds_ang": ["P–O 1.81", "O–H 1.52", "O–H 1.20", "O–H 1.03", "O–H 1.22", "O–H 1.03", "O–H 1.52"]}]}, "starts_in_the_search": 9463, "series": ["O=[PH]([O-])[O:2][PH:1](=O)O with each etchant"], "structures_ang": {"the separate cluster": ["O 1.323 -0.963 0.851", "P 1.256 0.539 0.726", "O 1.378 1.404 1.929", "O -0.224 0.869 0.034", "P -1.280 -0.072 -0.711", "O -2.677 0.340 -0.472", "O -0.940 -1.532 -0.230", "H 2.111 0.973 -0.291", "H -0.922 0.001 -2.055", "H -0.025 -1.560 0.218"], "the reactants' complex": ["O 0.956 1.688 -0.813", "P -0.409 2.126 -0.346", "O -1.511 2.216 -1.360", "O -0.951 1.123 0.807", "P -0.335 0.246 2.037", "O -0.732 -1.182 1.789", "O 1.120 0.567 2.232", "O 1.579 -0.736 -1.199", "O -2.375 -0.247 -2.181", "O 2.886 -1.028 1.005", "O -0.641 -1.886 -0.832", "H -0.277 3.339 0.336", "H -1.079 0.767 3.101", "H -2.111 0.666 -1.899", "H 1.328 0.262 -1.092", "H 2.137 -0.946 -0.367", "H -0.752 -1.679 0.132", "H -3.296 -0.343 -1.895", "H 2.261 -0.464 1.540", "H 2.838 -1.913 1.397", "H -1.310 -1.325 -1.302", "H 0.674 -1.252 -1.089"], "saddle 1": ["O -0.022 -1.236 4.802", "P -0.200 -1.040 3.332", "O 0.964 -1.802 2.530", "O -0.235 0.396 2.810", "P 0.112 1.013 0.768", "O 1.109 -0.090 0.542", "O -1.336 0.906 0.421", "O 0.689 2.020 -0.780", "O -2.271 0.266 -2.055", "O 0.297 0.674 -2.897", "O 1.649 -1.425 -1.779", "H -1.372 -1.683 2.910", "H 0.522 2.112 1.501", "H 1.154 -1.291 1.691", "H 0.197 2.856 -0.868", "H 0.550 1.498 -1.676", "H -1.977 0.458 -1.129", "H -2.572 -0.655 -2.040", "H -0.658 0.457 -2.749", "H 0.779 -0.156 -2.656", "H 1.175 -2.270 -1.771", "H 1.447 -1.008 -0.906"], "the products' complex": ["O 0.147 1.372 -2.138", "P 0.918 1.861 -0.937", "O -0.030 2.600 0.108", "O 1.743 0.802 -0.213", "P -0.457 -0.115 2.433", "O -0.941 -1.495 2.021", "O -1.194 1.048 1.804", "O -0.839 -2.119 -0.413", "O -1.951 -0.213 -1.720", "O 1.644 -1.759 -0.971", "O 1.112 0.032 2.191", "H 1.756 2.910 -1.325", "H -0.522 -0.041 3.827", "H -0.501 1.990 0.779", "H 0.151 -2.031 -0.669", "H -1.325 -1.372 -0.927", "H -2.570 0.274 -1.153", "H -1.191 0.417 -1.883", "H 1.735 -0.788 -0.761", "H 1.839 -1.842 -1.917", "H -0.898 -1.872 0.603", "H 1.374 0.343 1.260"]}, "run_times": ["search by a learned potential (OrbMol-v2) plus a model of solvation, 3 runs (12 to 22 atoms): 147 to 853 s each on 16 vCPUs (AMD EPYC, Intel Xeon).", "convergence of saddles, with the descents to their ends, by B3LYP-D4 in C-PCM water, in PySCF, 5 runs (22 atoms): 473 to 756 s each on 8 vCPUs (AMD EPYC, Intel Xeon).", "relaxation of the lowest candidates by B3LYP-D4 in C-PCM water, in PySCF, 4 runs (22 atoms): 97 to 475 s each on 8 vCPUs (AMD EPYC, Intel Xeon).", "vibrations by B3LYP-D4 in C-PCM water, in PySCF, 3 runs (22 atoms): 640 to 776 s each on 16 vCPUs (AMD EPYC).", "def2-TZVPD single points in PySCF, in four functionals in SMD water, and in ωB97M-V also in C-PCM and a vacuum, 11 runs (3 to 22 atoms): 18 to 1,527 s each on 4 vCPUs (AMD EPYC, Intel Xeon).", "search by a learned potential (OrbMol-v2) plus a model of solvation, 4 runs (3 to 10 atoms): 10 to 271 s each on 4 vCPUs (AMD EPYC, Intel Xeon).", "relaxation of the lowest candidates by B3LYP-D4 in C-PCM water, in PySCF, 5 runs (3 to 12 atoms): 17 to 133 s each on 4 vCPUs (AMD EPYC).", "vibrations by B3LYP-D4 in C-PCM water, in PySCF, 5 runs (3 to 12 atoms): 7 to 235 s each on 4 vCPUs (AMD EPYC, Intel Xeon)."]}